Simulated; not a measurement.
{"formula": "AgNbO3", "space_group": "Pbcm", "property": "an insulator's gap by self-consistent GW, with excitons in the screening", "method": {"name": "QSGW with the vertex, starting from the crystal as relaxed in r²SCAN", "program": "VASP 6.6.1; our DFT code", "as_run": ["QSGW with the vertex, by VASP on top of our DFT code's G₀W₀, on the structure that r²SCAN relaxed in our DFT code, without spin–orbit coupling or phonons. Starting from HSE06, the levels and orbitals are iterated in both G and the screening, first plainly and then with the attraction between electrons and holes in the screening."], "in_general": "Quasiparticle self-consistent GW, with a vertex that adds the attraction between electrons and holes to its screening, and so removes most of plain QSGW's excess. A like method missed measured gaps by 0.3 eV on average over 101 crystals (Großmann and colleagues, 2025). Spin–orbit coupling and phonons, which both narrow gaps, are left out. Our DFT code calculates the first step and VASP the further cycles. Our own scripts extrapolate the first step in plane waves and k-points, add the cycles' change, corrected for their coarse mesh, and interpolate onto denser bands.", "caveats": ["The vertex's step is from 4 k-points, with 136 filled bands and 18 empty ones. The numerical error is about ±0.41 eV, its largest part from the vertex's bands and cycles."]}, "notes": ["QSGW with the vertex, by VASP on top of our DFT code's G₀W₀, on the structure that r²SCAN relaxed in our DFT code, without spin–orbit coupling or phonons. Starting from HSE06, the levels and orbitals are iterated in both G and the screening, first plainly and then with the attraction between electrons and holes in the screening.", "The attraction between electrons and holes makes the electrons screen more strongly, and that is what narrows the gap."], "values": {"band_gap_by_QSGW_with_the_vertex_in_eV": null, "least_direct_gap_by_QSGW_with_the_vertex_in_eV": null}, "structure": {"cell": {"a": 5.575, "b": 5.639, "c": 15.579}, "sites": [["Ag", "4c", 0.2414, 0.25, 0], ["Ag", "4d", 0.2377, 0.2201, 0.25], ["Nb", "8e", 0.2565, 0.7182, 0.125], ["O", "4c", 0.8088, 0.25, 0], ["O", "4d", 0.3052, 0.7714, 0.25], ["O", "8e", 0.0415, 0.034, 0.6398], ["O", "8e", 0.461, 0.0413, 0.1102]], "relaxed_in": "r²SCAN", "starting_structure": "a measured one from the Crystallography Open Database"}, "notes_on_the_results": {"notes": ["Band gap by QSGW with the vertex: not settled. It is roughly 3.9 eV, but the error is too large to count it.", "Between the two edge states HSE06 gives a gap of 3.17 eV, one step of GW from it gives 3.61, QSGW gives 4.05 and QSGW with the vertex gives 3.94."]}, "run_times": {"this_calculation": ["Our DFT code, G₀W₀@HSE06 quasiparticle energies with their ground state (40 atoms, 4 k-points, 1,312 bands, 100 eV screening cutoff): 1.8 min on 16 vCPUs (Intel Xeon).", "Our DFT code, G₀W₀@HSE06 quasiparticle energies with their ground state (40 atoms, 16 k-points, 1,312 bands, 100 eV screening cutoff): 3.0 min on 60 vCPUs (AMD EPYC).", "Our DFT code, G₀W₀@r²SCAN quasiparticle energies with their ground state, 2 runs (40 atoms, 2 k-points): 60 s (1,312 bands, 100 eV screening cutoff) and 1.8 min (1,396 bands, 105 eV screening cutoff) on 4 vCPUs (AMD EPYC).", "Our DFT code, G₀W₀@r²SCAN quasiparticle energies with their ground state (40 atoms, 2 k-points, 2,557 bands, 165 eV screening cutoff): 67 s on 16 vCPUs (AMD EPYC).", "Our DFT code, G₀W₀@r²SCAN quasiparticle energies with their ground state (40 atoms, 2 k-points, 4,862 bands, 260 eV screening cutoff): 7.7 min on 60 vCPUs (AMD EPYC).", "Our DFT code, r²SCAN single point with band energies (40 atoms, 18 k-points, bands at 6 k-points): 29 s on 4 vCPUs (AMD EPYC)."]}}